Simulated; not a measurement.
{"material": "amorphous SiO₂/largely crystalline HfO₂ with an oxide layer of 50% Ba and 50% Mg", "family": "dipole layers between amorphous silica and largely crystalline hafnia", "design": {"dopant": "Ba", "codopant": "Mg", "share": 50}, "added_cations_1e14_per_cm2": {"Ba": 3.63, "Mg": 3.63}, "method": "Learned potentials made this structure. NEP89 quenched the two films, and PET-MAD relaxed them, and then, with every mass set to 25 u, melted the middle of the stack at 5000 K, held it at 3200 K for 4.5 ps, cooled it to 1400 K in 9 ps and then to 100 K, and relaxed it. r²SCAN at 500 eV (PAW, Γ point, dipole correction) then relaxed it for up to 12 steps, towards 0.12 eV/Å. Atoms tagged 0 stayed where the potentials put them, and those tagged 2 moved as one body. The undoped stacks' and crystalline oxides' values were calculated beforehand in the DFT code, with the same PAW files. A threshold shift is the vacuum step of a blank, which is the same stack with a layer of HfO₂, less this stack's.", "check_against_measurements": "This method missed its check: for six elements, differences between mean shifts were 0.32 V off, where 0.25 was allowed and predicting no change gives 0.44. That supports a large change's direction, and not its size. The other quantities are unchecked. No measured shift was compared for Ba.", "limits": "There is no silicon channel, gate metal or fixed charge, and the layer was put at the interface by hand. The potentials have no explicit long-range electrostatics. PET-MAD's energies favour large dipoles more than r²SCAN's do, so it probably exaggerates differences between layers. The slab's free faces can set its gap. The melt's height is fixed by an assumed volume for each oxide, which the added thickness mostly repeats.", "note": "This is one small glass. Its step scatters from glass to glass by 0.6 to 1.2 V, depending on the layer, so only the mean of many is a prediction. A state's shares are as the DFT code divides it among the atoms, and another division would give other shares.", "zero_of_the_shifts": "The blank only adds HfO₂ to HfO₂, which should shift nothing, yet its vacuum step lies 0.26 ± 0.05 V from that of the stack with no layer, for an unknown cause. So the zero of these shifts is unsure by about that much, and those from the blank were mostly more negative than the measured ones.", "threshold_shift_of_all_cells_V": {"mean": -0.983, "standard_error": 0.074, "cells": 128, "mean_from_the_stack_with_no_layer": -0.718}, "r2SCAN": {"vacuum_step_hafnia_less_silica_eV": 0.651, "slab_gap_eV": 3.251, "highest_filled_state_shares": {"O": 0.94, "Si": 0.01, "Hf": 0.03, "Ba": 0.01, "Mg": 0.01}, "lowest_empty_state_shares": {"O": 0.64, "Si": 0.3, "Hf": 0.0, "Ba": 0.05, "Mg": 0.0}, "threshold_shift_V": -2.654, "largest_force_left_eV_per_angstrom": 0.103, "dopants": {"Ba": {"effective_coordination_number": 6.92, "oxygen_bond_angstrom": 2.77, "share_of_its_oxygens_on_Si": 0.75, "share_of_its_oxygens_on_Hf": 0.46}, "Mg": {"effective_coordination_number": 4.27, "oxygen_bond_angstrom": 2.047, "share_of_its_oxygens_on_Si": 0.87, "share_of_its_oxygens_on_Hf": 0.33}}, "Si_O_Si_bridges": 39, "oxygens_on_one_Si": 18, "O_O_bonds": 0}, "structure_from_the_learned_potentials": {"cell_angstrom": [10.5, 10.5, 30.0], "elements": "O O Si O Si Si Si O O O O Si O O O O O O O Si O Si O Si O Si Si O O Si O Si O O O O O Si O O Si O Si Si O O Si O O O O Si Si O O O Si O Si O O O O O O O O Si O Si Si O Hf O O Hf O Hf O O Hf O Hf O O O O O Hf Hf O O Hf O O O O Hf O O Hf O O O O O O O Hf Hf O O O O Hf O Hf O Hf Hf O O Hf Hf Hf O O Hf O O Hf O Hf O O O O Hf O Hf O O O O Ba O Mg O O Ba O Mg O O Mg Mg O O Ba Ba", "tags": "0111000110110110100101010110110110111100010001011111101100011000100111012211111112222121122112112121121111221221212222211222112122222111221121211111111111111111", "positions_angstrom": [[1.367, 3.552, 9.485], [0.623, 5.73, 10.978], [6.65, 5.138, 10.177], [7.098, 3.332, 16.161], [2.68, 0.043, 7.69], [1.785, 3.06, 7.989], [7.221, 2.867, 6.374], [4.759, 10.415, 13.035], [9.118, 0.068, 10.967], [1.906, 1.447, 7.922], [7.081, 9.792, 12.289], [3.974, 8.967, 12.813], [5.672, 4.278, 9.077], [1.186, 1.198, 13.668], [4.756, 7.808, 13.568], [3.459, 10.0, 9.036], [2.47, 3.441, 13.76], [0.466, 3.497, 7.064], [2.461, 7.602, 9.016], [0.994, 2.78, 13.425], [6.526, 1.433, 5.973], [1.147, 10.036, 13.796], [8.234, 2.994, 7.726], [7.489, 10.432, 10.874], [9.153, 5.465, 6.996], [6.887, 4.933, 16.167], [6.755, 9.827, 16.448], [6.089, 9.77, 7.207], [6.706, 1.353, 10.665], [6.295, 0.214, 13.424], [8.081, 5.749, 9.315], [10.128, 9.238, 11.129], [0.837, 3.16, 11.824], [5.876, 3.805, 6.587], [1.781, 3.355, 17.049], [9.437, 7.771, 11.262], [6.024, 6.164, 11.176], [1.494, 4.381, 10.922], [10.291, 7.312, 8.309], [7.688, 7.738, 7.784], [4.943, 3.433, 7.898], [5.403, 0.06, 17.056], [8.811, 6.591, 8.117], [9.366, 3.856, 6.844], [3.839, 0.305, 6.542], [3.746, 8.62, 11.203], [5.399, 0.698, 6.939], [2.968, 4.684, 11.458], [10.09, 6.492, 13.554], [6.644, 1.807, 13.12], [2.617, 9.304, 13.699], [9.867, 6.319, 11.968], [6.112, 2.473, 11.733], [5.242, 8.067, 8.997], [6.907, 3.755, 11.144], [8.84, 5.077, 11.893], [3.756, 8.474, 9.568], [8.5, 3.417, 5.454], [6.584, 8.789, 8.374], [4.551, 2.8, 11.955], [0.305, 9.692, 15.078], [1.533, 9.385, 7.394], [3.312, 3.668, 7.687], [7.314, 9.8, 9.423], [8.158, 10.405, 17.095], [0.505, 9.265, 9.786], [5.182, 1.82, 8.129], [2.791, 2.084, 17.2], [6.821, 10.494, 14.901], [3.694, 3.966, 12.745], [1.046, 8.33, 8.572], [0.498, 9.558, 12.393], [8.5, 9.609, 23.011], [5.002, 0.545, 24.538], [8.12, 5.59, 17.068], [1.395, 0.074, 19.049], [1.558, 6.792, 20.379], [4.928, 5.327, 18.951], [8.551, 9.369, 20.872], [4.962, 9.338, 20.894], [10.308, 2.759, 20.387], [10.247, 5.477, 22.73], [1.495, 4.358, 23.015], [3.25, 0.221, 22.727], [3.248, 5.468, 22.72], [6.709, 9.435, 19.066], [10.25, 0.226, 22.719], [6.666, 1.558, 18.772], [1.628, 5.37, 18.22], [6.75, 6.944, 24.112], [1.498, 0.543, 24.54], [2.152, 5.851, 16.414], [5.022, 0.183, 19.238], [1.495, 2.985, 24.489], [3.257, 4.248, 18.953], [1.58, 1.518, 20.425], [4.995, 2.987, 24.493], [8.731, 5.26, 18.966], [3.247, 2.943, 22.533], [3.256, 9.491, 18.91], [6.742, 2.833, 20.41], [8.497, 5.797, 24.546], [4.986, 1.598, 20.697], [1.486, 3.969, 20.941], [3.36, 6.742, 18.587], [1.486, 9.293, 20.803], [10.248, 8.2, 22.532], [6.749, 8.198, 22.529], [6.798, 8.101, 20.506], [10.249, 6.947, 24.118], [4.999, 5.795, 24.534], [5.24, 6.862, 20.221], [10.25, 2.95, 22.532], [8.407, 6.888, 20.159], [3.25, 6.942, 24.108], [3.249, 8.194, 22.524], [10.25, 1.693, 24.113], [6.751, 0.226, 22.722], [6.75, 1.691, 24.117], [3.225, 2.849, 20.454], [8.597, 4.135, 20.834], [8.5, 0.544, 24.539], [1.499, 9.608, 23.011], [3.249, 1.692, 24.117], [10.368, 7.871, 20.273], [4.968, 4.145, 20.843], [8.498, 8.239, 24.485], [3.224, 7.956, 20.295], [4.998, 8.236, 24.482], [8.501, 2.985, 24.487], [4.998, 4.354, 23.014], [6.75, 5.473, 22.723], [8.499, 4.36, 23.017], [1.858, 0.737, 17.108], [8.446, 1.63, 20.622], [6.78, 4.385, 19.038], [1.501, 8.237, 24.484], [5.0, 9.608, 23.011], [3.548, 1.696, 18.649], [8.46, 0.165, 19.201], [1.501, 5.796, 24.541], [10.26, 9.306, 18.838], [6.744, 2.946, 22.536], [10.364, 6.575, 18.49], [9.17, 2.865, 10.371], [7.184, 5.52, 14.632], [5.824, 6.215, 13.193], [10.226, 3.37, 14.179], [4.481, 4.858, 13.781], [3.936, 7.939, 16.223], [5.411, 5.37, 16.865], [8.915, 4.849, 13.868], [4.019, 2.523, 16.225], [10.15, 1.313, 18.805], [5.851, 2.053, 16.837], [3.207, 4.312, 15.619], [6.66, 8.257, 16.331], [10.312, 4.034, 18.79], [9.93, 1.679, 16.204], [9.399, 7.741, 16.009]]}, "structure_after_r2SCAN": {"cell_angstrom": [10.5, 10.5, 30.0], "elements": "O O Si O Si Si Si O O O O Si O O O O O O O Si O Si O Si O Si Si O O Si O Si O O O O O Si O O Si O Si Si O O Si O O O O Si Si O O O Si O Si O O O O O O O O Si O Si Si O Hf O O Hf O Hf O O Hf O Hf O O O O O Hf Hf O O Hf O O O O Hf O O Hf O O O O O O O Hf Hf O O O O Hf O Hf O Hf Hf O O Hf Hf Hf O O Hf O O Hf O Hf O O O O Hf O Hf O O O O Ba O Mg O O Ba O Mg O O Mg Mg O O Ba Ba", "tags": "0111000110110110100101010110110110111100010001011111101100011000100111012211111112222121122112112121121111221221212222211222112122222111221121211111111111111111", "positions_angstrom": [[1.367, 3.552, 9.485], [0.827, 5.752, 10.955], [6.689, 5.127, 10.146], [7.559, 2.975, 15.901], [2.68, 0.043, 7.69], [1.785, 3.06, 7.989], [7.221, 2.867, 6.374], [4.846, 10.354, 13.065], [9.192, 0.011, 10.997], [1.906, 1.447, 7.922], [7.109, 9.758, 12.22], [4.112, 8.882, 12.798], [5.672, 4.278, 9.077], [1.489, 1.113, 13.61], [4.953, 7.718, 13.466], [3.459, 10.0, 9.036], [2.752, 3.351, 13.661], [0.466, 3.497, 7.064], [2.461, 7.602, 9.016], [1.278, 2.693, 13.39], [6.526, 1.433, 5.973], [1.346, 9.96, 13.758], [8.234, 2.994, 7.726], [7.576, 10.42, 10.851], [9.153, 5.465, 6.996], [7.261, 4.566, 15.941], [7.182, 9.489, 16.153], [6.089, 9.77, 7.207], [6.896, 1.382, 10.604], [6.388, 0.194, 13.374], [8.081, 5.749, 9.315], [10.21, 9.198, 11.171], [1.04, 3.126, 11.808], [5.876, 3.805, 6.587], [2.319, 2.937, 16.796], [9.554, 7.719, 11.317], [6.102, 6.167, 11.143], [1.641, 4.37, 10.912], [10.291, 7.312, 8.309], [7.688, 7.738, 7.784], [4.943, 3.433, 7.898], [5.816, -0.403, 16.846], [8.811, 6.591, 8.117], [9.366, 3.856, 6.844], [3.839, 0.305, 6.542], [3.795, 8.614, 11.188], [5.399, 0.698, 6.939], [3.144, 4.656, 11.362], [10.353, 6.383, 13.526], [6.718, 1.783, 13.051], [2.756, 9.138, 13.686], [10.067, 6.263, 11.958], [6.245, 2.465, 11.66], [5.242, 8.067, 8.997], [7.025, 3.769, 11.099], [9.083, 4.99, 11.845], [3.756, 8.474, 9.568], [8.5, 3.417, 5.454], [6.584, 8.789, 8.374], [4.668, 2.721, 11.766], [0.446, 9.642, 14.995], [1.533, 9.385, 7.394], [3.312, 3.668, 7.687], [7.314, 9.8, 9.423], [8.596, 10.0, 16.808], [0.505, 9.265, 9.786], [5.182, 1.82, 8.129], [3.318, 1.653, 16.885], [7.085, 10.492, 14.784], [3.902, 3.91, 12.613], [1.046, 8.33, 8.572], [0.682, 9.554, 12.337], [9.019, 9.12, 22.702], [5.521, 0.056, 24.23], [8.506, 5.251, 16.807], [1.873, -0.402, 18.727], [2.054, 6.319, 20.028], [5.418, 4.872, 18.738], [9.066, 8.893, 20.559], [5.47, 8.874, 20.586], [10.813, 2.29, 20.087], [10.766, 4.988, 22.421], [2.015, 3.869, 22.706], [3.769, -0.268, 22.418], [3.767, 4.98, 22.412], [7.207, 8.941, 18.745], [10.769, -0.263, 22.41], [7.193, 1.09, 18.477], [2.104, 4.958, 18.03], [7.269, 6.456, 23.803], [2.017, 0.054, 24.231], [2.598, 5.504, 16.248], [5.52, -0.269, 18.956], [2.014, 2.496, 24.18], [3.747, 3.823, 18.703], [2.116, 1.047, 20.076], [5.514, 2.498, 24.184], [9.198, 4.796, 18.676], [3.767, 2.454, 22.224], [3.754, 9.044, 18.611], [7.25, 2.36, 20.111], [9.016, 5.308, 24.237], [5.504, 1.134, 20.413], [1.978, 3.496, 20.611], [3.903, 6.31, 18.352], [1.977, 8.816, 20.483], [10.768, 7.711, 22.224], [7.268, 7.709, 22.22], [7.303, 7.632, 20.214], [10.769, 6.458, 23.809], [5.518, 5.306, 24.226], [5.755, 6.395, 19.993], [10.769, 2.461, 22.223], [8.891, 6.414, 19.875], [3.769, 6.453, 23.799], [3.768, 7.705, 22.215], [10.77, 1.204, 23.804], [7.27, -0.263, 22.413], [7.269, 1.202, 23.808], [3.736, 2.375, 20.144], [9.112, 3.662, 20.519], [9.019, 0.054, 24.23], [2.018, 9.119, 22.702], [3.768, 1.203, 23.808], [10.852, 7.402, 19.976], [5.484, 3.671, 20.545], [9.018, 7.75, 24.176], [3.732, 7.516, 20.016], [5.517, 7.748, 24.174], [9.02, 2.496, 24.178], [5.518, 3.865, 22.705], [7.269, 4.984, 22.414], [9.018, 3.871, 22.708], [2.384, 0.307, 16.828], [8.942, 1.151, 20.345], [7.27, 3.912, 18.736], [2.02, 7.748, 24.175], [5.52, 9.119, 22.702], [4.133, 1.302, 18.315], [8.933, -0.296, 18.924], [2.02, 5.307, 24.232], [10.749, 8.812, 18.497], [7.263, 2.458, 22.227], [10.814, 6.106, 18.227], [9.312, 2.836, 10.415], [7.43, 5.219, 14.435], [6.092, 6.14, 13.149], [10.518, 3.268, 14.159], [4.777, 4.734, 13.626], [4.333, 7.627, 16.108], [5.772, 4.92, 16.622], [9.224, 4.712, 13.832], [4.516, 2.09, 15.868], [10.642, 0.823, 18.551], [6.335, 1.616, 16.505], [3.765, 4.011, 15.51], [7.115, 7.956, 15.806], [10.756, 3.54, 18.45], [10.273, 1.541, 16.117], [9.857, 7.519, 15.972]]}, "run_times": ["melt and quench of 2 cells with the learned potential PET-MAD, 64 runs (160 atoms): 2,010 to 4,848 s each on 4 vCPUs (AMD EPYC, Intel Xeon).", "r²SCAN relaxation, 128 runs (160 atoms): 110 to 1,041 s each on 16 vCPUs (AMD EPYC, Intel Xeon).", "HSE06 single point, 4 runs (160 atoms): 398 to 559 s each on 16 vCPUs (AMD EPYC)."]}